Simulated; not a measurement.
{"formula": "C5H8NO3PS", "space_group": "P2_1/c", "property": "relaxed structure and formation energy", "method": {"name": "r²SCAN+rVV10", "program": "dft", "known_error": "On molecular and organic crystals with hydrogen in our tests, none with a Hubbard U, it put 14 formation energies 0.1 eV per atom below their measured enthalpies, and made volumes 5% too small, on average. Its competing phases and elements may have used any of our builds. Put on one zero, their energies agreed within 0.13 meV per atom in nine of ten, but about one magnetic run in fifty ended in another state."}, "notes": ["The hull is built from a list of measured and predicted phases of these elements, in the same method. Most of those were relaxed by a learned potential and then loosely by DFT, which in a few left the potential's cell as it was.", "The formation energy leaves out zero-point energy, which matters with so much hydrogen, and in our tests those of compounds rich in N–H bonds lay 0.06 to 0.19 eV per atom below their measured enthalpies.", "The cohesive energy is relative to free atoms, and not to free molecules.", "An organic compound can lie far above the hull and still keep, since its bonds change only over high barriers.", "The groups are judged by their atoms' distances, and leave out bonds to metals.", "A label such as C1 counts that element's sites, in the structure's order.", "In a crystal of molecules, the gap in r²SCAN+rVV10 was typically 35 to 45% narrower than by G₀W₀ in our tests."], "values": {"formation_energy_eV_per_atom": -0.57, "energy_above_hull_meV_per_atom": 135, "cohesive_energy_eV_per_atom": 4.63, "band_gap_eV": 2.66, "gap_is_direct": false, "least_direct_gap_eV": 2.67, "density_g_per_cm3": 1.69, "volume_Å3_per_atom": 9.98, "magnetic_order": "none", "covalent_groups_of_non_metals_per_formula_unit": {"C5H6N": 1, "H2PSO3": 1}, "dimensions_of_bonding": 0, "is_polar": false, "nearest_neighbours_Å": {"H–O": 0.99, "H–N": 1.06, "C–H": 1.08, "P–O": 1.52, "P–S": 1.98}, "neighbours": {"C1, C2 and C3": "1 H at 1.08 Å and 2 C at 1.38 to 1.39 Å (C–C–C 119 to 120°)", "C4 and C5": "1 H at 1.08 Å, 1 N at 1.34 Å and 1 C at 1.38 Å (N–C–C 120°)", "H1, H2, H3, H4 and H5": "1 C at 1.08 Å", "H6": "1 N at 1.06 Å, facing 1 O at 1.60 Å (N–H···O 174°)", "H7": "1 O at 0.99 Å, facing 1 S at 2.15 Å (O–H···S 160°)", "H8": "1 O at 1.02 Å, facing 1 O at 1.54 Å (O–H···O 173°)", "P": "3 O (1 at 1.52, 1 at 1.58 and 1 at 1.59 Å) and 1 S at 1.98 Å", "O1 and O2": "1 H at 0.99 to 1.02 Å and 1 P at 1.58 to 1.59 Å", "O3": "1 P at 1.52 Å", "N": "1 H at 1.06 Å and 2 C at 1.34 Å (C–N–C 122°)", "S": "1 P at 1.98 Å"}, "lowest_mixture_of_other_formulas": [{"formula": "NH4H2PO4", "space_group": "Fdd2", "share_of_atoms": 0.474, "formation_energy_eV_per_atom": -1.296, "structure_is_from": "the Materials Project"}, {"formula": "C", "share_of_atoms": 0.23}, {"formula": "CH4", "space_group": "I-43m", "share_of_atoms": 0.165, "formation_energy_eV_per_atom": -0.258, "structure_is_from": "the Materials Project"}, {"formula": "(NH4)2P2S6", "space_group": "I222", "share_of_atoms": 0.118, "formation_energy_eV_per_atom": -0.406, "structure_is_from": "our own calculations"}, {"formula": "S", "share_of_atoms": 0.013}], "energy_above_that_mixture_meV_per_atom": 135}, "measured": ["Measured at 180 K: a = 6.784 Å, b = 9.027 Å, c = 13.671 Å and β = 108.13° (Ziemer and Rabis, Acta Crystallographica C, 2000; COD 2010744). The relaxed volume is 4.7% smaller. In the measured cell, the relaxed fractional coordinates put every atom but H within 0.11 Å of its measured place, and every H within 0.28 Å. A measured place of H is often rough, above all where it was found with X-rays, which hardly see H and put it too near the atom that it is bonded to.", "Measured: volume 10.47 Å³/atom (180 K, diffraction).", "Measured: volume 10.40 Å³/atom (200 K, diffraction)."], "structure": {"cell": {"a": 6.536, "b": 8.948, "c": 13.582, "beta": 107.3}, "sites": [["C", "4e", 0.1431, 0.0669, 0.3308], ["C", "4e", 0.1552, 0.1712, 0.4083], ["C", "4e", 0.1935, 0.582, 0.8565], ["C", "4e", 0.2205, 0.1251, 0.5099], ["C", "4e", 0.2566, 0.6226, 0.9592], ["H", "4e", 0.095, 0.1003, 0.2506], ["H", "4e", 0.1141, 0.2127, 0.8908], ["H", "4e", 0.1865, 0.6659, 0.7981], ["H", "4e", 0.2359, 0.1997, 0.5744], ["H", "4e", 0.2965, 0.7357, 0.9866], ["H", "4e", 0.3209, 0.5547, 0.1103], ["H", "4e", 0.2957, 0.5224, 0.439], ["H", "4e", 0.4578, 0.2329, 0.7666], ["P", "4e", 0.4394, 0.5084, 0.3099], ["O", "4e", 0.2676, 0.5542, 0.3662], ["O", "4e", 0.3552, 0.1449, 0.7555], ["O", "4e", 0.4097, 0.6231, 0.224], ["N", "4e", 0.2693, 0.5191, 0.0323], ["S", "4e", 0.268, 0.5084, 0.5922]], "relaxed_in": "r²SCAN+rVV10", "before_relaxation": {"source": "a measured one from the Crystallography Open Database", "space_group": "P2_1/c", "cell": {"a": 6.784, "b": 9.027, "c": 13.671, "beta": 108.13}, "sites": [["C", "4e", 0.1388, 0.0635, 0.3322], ["C", "4e", 0.1505, 0.1662, 0.4085], ["C", "4e", 0.1923, 0.5828, 0.8577], ["C", "4e", 0.2185, 0.1218, 0.5095], ["C", "4e", 0.2575, 0.6222, 0.9599], ["H", "4e", 0.102, 0.088, 0.265], ["H", "4e", 0.1123, 0.239, 0.8943], ["H", "4e", 0.1901, 0.652, 0.8091], ["H", "4e", 0.2249, 0.183, 0.5619], ["H", "4e", 0.2912, 0.714, 0.9822], ["H", "4e", 0.3086, 0.55, 0.0956], ["H", "4e", 0.3176, 0.5184, 0.4251], ["H", "4e", 0.4615, 0.2077, 0.7718], ["P", "4e", 0.4464, 0.506, 0.3103], ["O", "4e", 0.2812, 0.5518, 0.3648], ["O", "4e", 0.3639, 0.146, 0.758], ["O", "4e", 0.4165, 0.618, 0.2245], ["N", "4e", 0.27, 0.5202, 0.0324], ["S", "4e", 0.272, 0.5083, 0.5916]]}}, "notes_on_the_results": {"notes": ["DFT reaches this structure both by itself and after a learned potential has taken the relaxation's first steps. No distortion of lower symmetry was looked for, except any that an order of spins or orbitals brings, so the crystal may be unstable against one.", "The strongest bonds, judged by their lengths, form separate C₅H₆N and H₂PO₃S groups, and the shortest contact between those is H–O at 1.54 Å. That joins two of one kind of part, and not parts of different kinds. Between atoms other than H it is O–O at 2.55 Å.", "The formation energy is relative to graphite, H₂ molecules, black P (measured enthalpies usually start from red P or else from white P, which lies higher), O₂ molecules, N₂ molecules and orthorhombic S₈.", "No moments survive from a start with parallel spins.", "The band gap is indirect, from Γ to the zone-boundary point k = (0, 0.5, 0.5). The least direct gap lies at Γ. Here k is in the reciprocal axes of the conventional cell."]}, "run_times": {"relaxation_and_ground_state": ["The learned potential PET-MAD, first guess at the structure, which DFT may not use (76 atoms): 57 s on 4 vCPUs (AMD EPYC).", "r²SCAN+rVV10 single point, 2 runs (76 atoms, 12 k-points, spin-polarised): 15 to 18 s each on 16 vCPUs (Intel Xeon).", "r²SCAN+rVV10 relaxation, 4 runs (76 atoms): from 11 s (16 k-points, 2 steps) to 37 s (12 k-points, 11 steps) on 16 vCPUs, summing to 2.0 min.", "r²SCAN+rVV10 single point with band energies, 2 runs (76 atoms, 16 k-points): 26 s (bands at 26 k-points) and 56 s (bands at 63 k-points) on 16 vCPUs (Intel Xeon).", "Together these used 66 vCPU-minutes."]}}